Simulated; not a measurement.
{"formula": "Sr2CmO4", "space_group": "Pbam", "property": "Bader charges", "method": {"name": "r²SCAN, with Bader's analysis of the density", "program": "our DFT code", "known_error": "In our tests on over 100 crystals, our DFT code's and VASP's mean charges of an element differed by 0.01 e in the median, and by about 0.3 e at most, in perchlorates, where our DFT code's match a calculation with all the electrons."}, "notes": ["Sites are numbered by element in the order of the structure's list, and are given only where an element's atoms differ by 0.05 e or more.", "A Bader charge is not an oxidation state: in a salt it's usually smaller, and in an alloy it also counts how the atoms share the space.", "Our own script averages the atoms' charges, and gives any maximum of the density on a bond between two like atoms of a non-metal or metalloid to those atoms.", "The values leave out spin–orbit coupling.", "The remaining notes are on the crystal's structure and ground state.", "Nearly all the compounds of Cm from which the hull is built are copies of like elements' compounds, so a missing competing phase is likelier than usual.", "A partly filled 5f shell has several states in r²SCAN, and a calculation can end in one that is up to 0.1 eV per atom above the lowest, with another gap and another ranking of the magnetic orders.", "The ground state's moments on curium are the spins alone, without the orbital moments that spin–orbit coupling brings. The real moments on curium, and their order, may be quite different, or they may vanish.", "r²SCAN puts the filled 5f levels of curium too high and the empty ones too low, so the real gap may be much wider than r²SCAN's, as it was by 1.5 to 2 eV in our tests of three dioxides.", "r²SCAN can choose the wrong magnetic order, or give one to a crystal that really has none."], "structure": {"cell": {"a": 6.169, "b": 10.082, "c": 3.627}, "sites": [["Sr", "4g", 0.0696, 0.3227, 0], ["Cm", "2b", 0, 0, 0.5], ["O", "4g", 0.2311, 0.0478, 0], ["O", "4h", 0.1368, 0.8085, 0.5]], "relaxed_in": "r²SCAN", "starting_structure": "a guess, made by putting other elements into another crystal's structure, with its cell estimated from like compounds, by learned potentials and a fit to DFT's volumes"}, "values": {"mean_charges_e": {"Sr": 1.58, "Cm": 2.22, "O": -1.34}, "charges_of_unlike_sites_e": {"O1": -1.4, "O2": -1.28}, "mean_basin_volumes_Å3": {"Sr": 16.9, "Cm": 16.1, "O": 15.7}}, "ground_state": {"method": "r²SCAN", "program": "our DFT code", "energy_above_hull_meV_per_atom": 0, "magnetic_order": "antiferromagnetic"}, "run_times": {"this_property": ["Our DFT code, r²SCAN single point with Bader charges (28 atoms, 90 k-points, spin-polarised): 42 s on 16 vCPUs (Intel Xeon)."]}}